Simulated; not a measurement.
{"formula": "LaMgAgAu", "space_group": "F-43m", "property": "Mössbauer parameters", "of": {"nucleus": "197Au"}, "method": {"name": "r²SCAN", "program": "dft", "known_error": "In our tests on ten salts, and no alloy, its splittings missed the measured ones by 0.4 mm/s on average, and by as much where they were small."}, "notes": ["The parameters are for atoms at rest. They are calculated with harder PAW data than usual. Velocities are for the γ ray of 77.3 keV.", "The line was fitted to shifts from −1.47 to +2.45 mm/s, so one outside that range may be further off.", "The values leave out spin–orbit coupling."], "values": {"sites": {"Au": {"isomer_shift_mm_per_s": null, "quadrupole_splitting_mm_per_s": 0}}}, "structure": {"cell": {"a": 7.19}, "sites": [["La", "4a", 0, 0, 0], ["Mg", "4b", 0.5, 0.5, 0.5], ["Ag", "4c", 0.25, 0.25, 0.25], ["Au", "4d", 0.75, 0.75, 0.75]], "relaxed_in": "r²SCAN", "starting_structure": "a calculated one from the Alexandria database"}, "ground_state": {"method": "r²SCAN", "program": "dft", "energy_above_hull_meV_per_atom": 59, "magnetic_order": "none"}, "notes_on_the_results": {"notes": ["At Au the isomer shift comes out as +6.08 mm/s.", "By Löwdin's projections, Au's d orbitals hold 9.66 electrons. These counts move charge from anions to cations, so they compare only between sites with like neighbours, and to about 0.03 electron.", "The isomer shift is against a source in Pt, from the density at the nucleus by a straight line that is fitted to the measured shifts of 12 sites. It misses those by nearly a fifth of their range, so the shift isn't given as a value."]}, "run_times": {"this_property": ["r²SCAN single point with electric field gradients, 2 runs (4 atoms, 800 eV cutoff): 36 s (16×16×16 k-mesh) and 80 s (22×22×22 k-mesh) on 4 vCPUs (AMD EPYC).", "r²SCAN single point (4 atoms, 13×13×13 k-mesh): 13 s on 4 vCPUs (AMD EPYC).", "Together these used 8.6 vCPU-minutes."]}}